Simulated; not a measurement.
{"formula": "Mg2AgGa3", "space_group": "Fmmm", "property": "plasma frequency and Fermi velocity", "method": {"name": "r²SCAN", "program": "The DFT code and BoltzTraP2 26.3.1", "known_error": "In our tests on 28 metals, its plasma frequencies missed the measured ones by 13% in the median and were mostly too high, most of all in the magnets Fe and FeSn, at 1.7 and 2.6 times the measured."}, "notes": ["The sums over the Fermi surface are at 300 K, without spin–orbit coupling. The plasma frequency is Drude's, unscreened. All electrons are taken to have one mean free path λ, which isn't calculated. Correlations that make electrons heavier are left out."], "caution": "Some of these results are doubtful; see the notes after them.", "structure": {"cell": {"a": 6.422, "b": 8.875, "c": 15.286}, "sites": [["Mg", "8f", 0.25, 0.25, 0.25], ["Mg", "8g", 0.2441, 0, 0], ["Ag", "8i", 0, 0, 0.1682], ["Ga", "8i", 0, 0, 0.3367], ["Ga", "16m", 0, 0.2485, 0.4171]], "relaxed_in": "r²SCAN", "starting_structure": "a calculated one from the Alexandria database"}, "values": {"plasma_frequency_eV": 6.92, "rms_fermi_velocity_1e5_m_per_s": 10.3, "resistivity_times_mean_free_path_1e-16_ohm_m2": 11.4, "lowest_plasma_frequency_eV": 5.68, "highest_plasma_frequency_eV": 8.75, "resistivity_times_mean_free_path_along_best_axis_1e-16_ohm_m2": 7.94, "resistivity_times_mean_free_path_along_worst_axis_1e-16_ohm_m2": 15.7}, "ground_state": {"method": "r²SCAN", "program": "dft", "energy_above_hull_meV_per_atom": 39, "magnetic_order": "none"}, "notes_on_the_results": {"notes": ["The plasma frequency is 8.75 eV along a, 5.91 along b and 5.68 along c, with a root mean square of 6.92. On their own k-mesh, these sums have 0.31 states per eV and atom at the Fermi level.", "The resistivity times λ is 7.94 × 10⁻¹⁶ Ω m² along a, 13.7 along b and 15.7 along c, with a harmonic mean of 11.4.", "A check of the slopes at some points suggests that the interpolation makes the plasma frequency about 5% too low."]}, "run_times": {"this_property": ["r²SCAN single point with band energies, 17 runs (12 atoms, 245 k-points): from 13 s (bands at 70 k-points) to 1.8 min (bands at 1,515 k-points) on 16 vCPUs, summing to 15 min.", "BoltzTraP2, band interpolation and Boltzmann transport, 5 runs (12 atoms): from 10 s (6 bands, 70 irreducible k-points) to 62 s (7 bands, 3,030 irreducible k-points) on 4 vCPUs (Intel Xeon), summing to 2.0 min.", "BoltzTraP2, band interpolation and Boltzmann transport (12 atoms, 7 bands, 8,983 irreducible k-points): 5.3 min on 32 vCPUs (AMD EPYC).", "Together these used 7.1 vCPU-hours."]}}